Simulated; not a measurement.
{"formula": "La3Ir3Ga8", "space_group": "Immm", "property": "plasma frequency and Fermi velocity", "method": {"name": "r²SCAN", "program": "The DFT code and BoltzTraP2 26.3.1", "known_error": "In our tests on 28 metals, its plasma frequencies missed the measured ones by 13% in the median and were mostly too high, most of all in the magnets Fe and FeSn, at 1.7 and 2.6 times the measured."}, "notes": ["BoltzTraP2 interpolated the bands from 2392 irreducible k-points. The sums over the Fermi surface are at 300 K, without spin–orbit coupling. The plasma frequency is Drude's, unscreened. All electrons are taken to have one mean free path λ, which isn't calculated. Correlations that make electrons heavier are left out."], "structure": {"cell": {"a": 4.309, "b": 10.014, "c": 12.56}, "sites": [["La", "2a", 0, 0, 0], ["La", "4i", 0, 0, 0.3267], ["Ir", "2d", 0.5, 0, 0.5], ["Ir", "4h", 0, 0.2225, 0.5], ["Ga", "8l", 0, 0.284, 0.1192], ["Ga", "8l", 0, 0.3642, 0.3304]], "relaxed_in": "r²SCAN", "starting_structure": "a calculated one from the Alexandria database"}, "values": {"plasma_frequency_eV": 2.85, "rms_fermi_velocity_1e5_m_per_s": 3.28, "resistivity_times_mean_free_path_1e-16_ohm_m2": 22.3, "lowest_plasma_frequency_eV": 1.99, "highest_plasma_frequency_eV": 3.38, "resistivity_times_mean_free_path_along_best_axis_1e-16_ohm_m2": 17.6, "resistivity_times_mean_free_path_along_worst_axis_1e-16_ohm_m2": 36.5}, "ground_state": {"method": "r²SCAN", "program": "dft", "energy_above_hull_meV_per_atom": 89, "magnetic_order": "none"}, "notes_on_the_results": {"notes": ["The plasma frequency is 3.38 eV along b, 3.01 along a and 1.99 along c, with a root mean square of 2.85. On their own k-mesh, these sums have 0.56 states per eV and atom at the Fermi level.", "The resistivity times λ is 17.6 × 10⁻¹⁶ Ω m² along b, 19.9 along a and 36.5 along c, with a harmonic mean of 22.3."]}, "run_times": {"this_property": ["r²SCAN single point with band energies, 10 runs (14 atoms, 160 k-points): from 19 s (bands at 54 k-points) to 2.4 min (bands at 1,196 k-points) on 16 vCPUs, summing to 12 min.", "BoltzTraP2, band interpolation and Boltzmann transport, 5 runs (14 atoms, 6 bands): from 4 s (54 irreducible k-points) to 34 s (2,392 irreducible k-points) on 4 vCPUs (AMD EPYC), summing to 53 s.", "Together these used 3.4 vCPU-hours."]}}